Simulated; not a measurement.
{"formula": "NaLiSeO4", "space_group": "I-4", "property": "band gap", "method": {"name": "HSE06, without phonons or spin–orbit coupling, but for the values that name the coupling", "program": "dft"}, "notes": ["Coordinates of k are in the reciprocal axes of the conventional cell."], "structure": {"cell": {"a": 5.244, "c": 7.506}, "sites": [["Na", "2a", 0, 0, 0], ["Li", "2b", 0, 0, 0.5], ["Se", "2c", 0, 0.5, 0.25], ["O", "8g", 0.1537, 0.2908, 0.3734]], "relaxed_in": "r²SCAN", "starting_structure": "a calculated one from the Alexandria database"}, "values": {"band_gap_eV": 6.17, "gap_type": "indirect", "valence_top_at": "zone-boundary point k = (0, 0, 1)", "conduction_bottom_at": "Γ", "least_direct_gap_eV": 6.43, "least_direct_gap_at": "Γ", "band_gap_with_spin_orbit_eV": 6.17}, "ground_state": {"method": "r²SCAN", "program": "dft", "energy_above_hull_meV_per_atom": 34, "band_gap_eV": 4.89, "magnetic_order": "none"}, "notes_on_the_results": {"notes": ["Spin–orbit coupling doesn't change the gap in r²SCAN on this structure, and so is taken not to change HSE06's."], "on_the_method": {"known_error": "In our tests on 19 crystals other than halides to which it gave over 6 eV, HSE06 missed the measured gap, mostly an edge of absorption, by 0.65 eV on average, and was usually too narrow."}}, "run_times": {"this_property": ["HSE06 single point with band energies (7 atoms, 4×4×4 k-mesh, bands at 1 k-point): 9 s on 16 vCPUs (Intel Xeon).", "r²SCAN+SOC single point with band energies (7 atoms, 108 k-points, with a search for the band edges over many further k-points): 12 s on 16 vCPUs (Intel Xeon).", "Together these used 5.6 vCPU-minutes.", "Of these, the runs added for a study of the band edges with spin–orbit coupling (methods run: r²SCAN+SOC) used 3.2 vCPU-minutes.", "A calculation may also rest on runs that weren't added for it."]}}